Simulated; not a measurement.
{"material": "FeGa", "family": "compounds of solder joints and wire bonds", "design": {"compound": "FeGa", "pad": "Fe", "solder": "Ga"}, "formula": "FeGa", "started_from": "a measured structure of the plain compound (Gourdon et al., Inorganic Chemistry, 2004; Crystallography Open Database 4311009)", "space_group_of_that_start": "R-3m", "method": "r²SCAN, at 0 K, with the cell and atoms relaxed and without spin–orbit coupling", "check_against_measurements": {"summary": "For plain compounds the change of volume passed its check against diffraction, where differences between two missed by 1.6 percentage points (root mean square, 106 crystals), or 2.1 for those of Fe and Co (19). Differences in the heat missed calorimetry's by 11 kJ for each mole of atoms on 44 crystals, and by 9 on 8 of Fe and Co. Young's modulus was compared with measurements on 15, one of them calculated in another structure, while Fe₃Al, tried later, gave no value. The energy above rivals is unchecked.", "properties": {"change of volume": {"bar": "met", "least_change_taken_as_resolved": "2.2 percentage points"}, "heat of reaction": {"bar": "missed, with an error in a change of 11 kJ for each mole of atoms, against a bar of 8 and 27 for predicting no change", "least_change_taken_as_resolved": "11.1 kJ/mol of atoms"}, "Young's modulus": {"bar": "missed, with an error in a ratio of a factor of 1.33, against a bar of 1.22 and 1.58 for predicting no change", "least_change_taken_as_resolved": "34%"}}}, "warnings": "The compound is in the lowest of the ordered structures that were tried, which isn't always the one that is known, and it may form only when hot or under pressure. Most measured compounds of Cu, Ni, Fe and Co give out more heat than is calculated, so a positive heat needn't mean that one doesn't form. The rivals are the elements and a list of binary compounds, calculated in the same way, with no solid solutions or ternary compounds. Phonons aren't tested.", "volume_change_on_forming_from_the_solid_elements_percent": -14.25, "heat_of_formation_kJ_per_mole_of_atoms": -9.99, "energy_above_its_rivals_kJ_per_mole_of_atoms": 1.07, "rivals_lowest_mixture_by_shares_of_the_atoms": {"Fe3Ga": 0.5, "FeGa3": 0.5}, "largest_move_of_an_atom_on_relaxing_angstrom": 0.06, "largest_strain_of_the_cells_shape_percent": 0.7, "passes_the_test_of_stability": true, "test_of_stability": "On relaxing, no atom moves by over 0.6 Å and the cell's shape strains by at most 12%. The crystal also lies at most 5 kJ for each mole of atoms above its rivals, or, if the compound without additives already lies above its own rivals, at most 5 kJ more than that.", "volume_cubic_angstrom_per_atom": 13.272, "density_g_per_cm3": 7.855, "structure_before_relaxing": {"cell_angstrom": [[6.2185, 3.5903, 2.588], [-6.2185, 3.5903, 2.588], [0.0, -7.1805, 2.588]], "symbols": ["Fe", "Fe", "Fe", "Fe", "Fe", "Fe", "Fe", "Fe", "Fe", "Fe", "Fe", "Fe", "Fe", "Ga", "Ga", "Ga", "Ga", "Ga", "Ga", "Ga", "Ga", "Ga", "Ga", "Ga", "Ga", "Ga"], "fractional_positions": [[-0.0, 0.0, 0.0], [0.3199, 0.1081, 0.3199], [0.6801, 0.8919, 0.6801], [0.3199, 0.3199, 0.1081], [0.6801, 0.6801, 0.8919], [0.1081, 0.3199, 0.3199], [0.8919, 0.6801, 0.6801], [0.6901, 0.3436, 0.6901], [0.3099, 0.6564, 0.3099], [0.6901, 0.6901, 0.3436], [0.3099, 0.3099, 0.6564], [0.3436, 0.6901, 0.6901], [0.6564, 0.3099, 0.3099], [0.5, 0.5, 0.5], [0.3862, 0.6138, 0.0], [0.6138, 0.3862, 0.0], [0.0, 0.3862, 0.6138], [0.0, 0.6138, 0.3862], [0.6138, -0.0, 0.3862], [0.3862, 0.0, 0.6138], [0.0456, 0.6907, 0.0456], [0.9544, 0.3093, 0.9544], [0.0456, 0.0456, 0.6907], [0.9544, 0.9544, 0.3093], [0.6907, 0.0456, 0.0456], [0.3093, 0.9544, 0.9544]]}, "structure_after_relaxing": {"cell_angstrom": [[6.2305, 3.5972, 2.5662], [-6.2305, 3.5972, 2.5662], [-0.0, -7.1943, 2.5662]], "symbols": ["Fe", "Fe", "Fe", "Fe", "Fe", "Fe", "Fe", "Fe", "Fe", "Fe", "Fe", "Fe", "Fe", "Ga", "Ga", "Ga", "Ga", "Ga", "Ga", "Ga", "Ga", "Ga", "Ga", "Ga", "Ga", "Ga"], "fractional_positions": [[0.0, 0.0, 0.0], [0.32407, 0.1049, 0.32407], [0.67593, 0.8951, 0.67593], [0.32407, 0.32407, 0.1049], [0.67593, 0.67593, 0.8951], [0.1049, 0.32407, 0.32407], [0.8951, 0.67593, 0.67593], [0.69757, 0.35144, 0.69757], [0.30243, 0.64856, 0.30243], [0.69757, 0.69757, 0.35144], [0.30243, 0.30243, 0.64856], [0.35144, 0.69757, 0.69757], [0.64856, 0.30243, 0.30243], [0.5, 0.5, 0.5], [0.38752, 0.61248, -0.0], [0.61248, 0.38752, 0.0], [0.0, 0.38752, 0.61248], [0.0, 0.61248, 0.38752], [0.61248, 0.0, 0.38752], [0.38752, 0.0, 0.61248], [0.04189, 0.6932, 0.04189], [0.95811, 0.3068, 0.95811], [0.04189, 0.04189, 0.6932], [0.95811, 0.95811, 0.3068], [0.6932, 0.04189, 0.04189], [0.3068, 0.95811, 0.95811]]}, "hill_moduli_GPa": {"young": 140.0, "bulk": 130.0, "shear": 53.0}, "elastic_constants_in_the_relaxed_structures_axes_GPa": [[197.8, 101.2, 93.1, -18.4, -0.0, 0.0], [101.2, 197.8, 93.1, 18.4, -0.0, -0.0], [93.1, 93.1, 199.7, 0.0, -0.0, 0.0], [-18.4, 18.4, 0.0, 64.3, 0.0, -0.0], [-0.0, -0.0, -0.0, 0.0, 64.3, -18.4], [0.0, -0.0, 0.0, -0.0, -18.4, 48.3]], "elasticity": "Voigt order xx, yy, zz, yz, xz, xy, with engineering shears, from stresses under strains of about 1% with the atoms relaxed. The moduli are Hill's means for random grains.", "moments_from_a_parallel_start_bohr_magnetons": [2.53, 2.68, 2.68, 2.68, 2.68, 2.68, 2.68, 2.44, 2.44, 2.44, 2.44, 2.44, 2.44, -0.1, -0.1, -0.1, -0.1, -0.1, -0.1, -0.1, -0.07, -0.07, -0.07, -0.07, -0.07, -0.07], "run_times": ["r²SCAN relaxation of the cell, 4 runs (26 atoms): 179 to 651 s each on 16 vCPUs (AMD EPYC, Intel Xeon).", "r²SCAN relaxation in a strained cell, 4 runs (26 atoms): 371 to 1,738 s each on 60 vCPUs (AMD EPYC, Intel Xeon).", "r²SCAN relaxation in a strained cell, 2 runs (26 atoms): 572 to 649 s each on 16 vCPUs (AMD EPYC)."]}